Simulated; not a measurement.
{"formula": "Rb2(SH)I", "space_group": "P2_1/m", "property": "effective masses", "method": {"name": "r²SCAN+rVV10 without spin–orbit coupling or phonons, as the bare bands' conductivity masses, averaged over each edge's carriers at 300 K", "program": "The DFT code and BoltzTraP2 26.3.1", "known_error": "We have no test on bands as narrow as its holes', whose masses depend strongly on the functional, and whose real carriers often hop as small polarons, while in our tests the electrons' masses of 12 semiconductors were 8% off HSE06's."}, "notes": ["A carrier's mass is the harmonic mean over directions.", "The distance to the next band is the least at one k-point, among the states within 0.1 eV of the edge.", "A density-of-states mass gives the effective density of states at 300 K, and can lie under the conductivity mass where a band isn't parabolic.", "Spin–orbit coupling on its heavy atoms can change the masses markedly.", "The remaining notes are on the crystal's structure and ground state.", "The gap in r²SCAN+rVV10 is typically 20 to 30% too narrow, by our tests."], "caution": "The crystal's structure or ground state is in some doubt; see the notes after the results.", "structure": {"cell": {"a": 7.11, "b": 5.168, "c": 9.53, "beta": 99.32}, "sites": [["Rb", "2e", 0.2142, 0.25, 0.3559], ["Rb", "2e", 0.2658, 0.25, 0.9039], ["H", "2e", 0.6347, 0.25, 0.7576], ["S", "2e", 0.7684, 0.25, 0.8752], ["I", "2e", 0.7171, 0.25, 0.3675]], "relaxed_in": "r²SCAN+rVV10", "starting_structure": "a calculated one, made by putting other elements into a structure from the Materials Project or the Crystallography Open Database and relaxing it with the learned potential PET-OMat"}, "values": {"electron_mass_mₑ": 0.37, "electron_masses_by_direction_mₑ": {"at 12° from [10−1]": 0.36, "along b": 0.37, "at 5° from [101]": 0.38}, "electron_density_of_states_mass_mₑ": 0.36, "effective_density_of_conduction_states_at_300_K_per_cm3": 5.5e+18, "conduction_bottom_at": "Γ", "distance_to_the_next_conduction_band_eV": 0.58, "hole_mass_mₑ": 5.2, "hole_masses_by_direction_mₑ": {"along b": 3.4, "at 7° from [101]": 6.1, "at 23° from a": 8.6}, "hole_density_of_states_mass_mₑ": 4.1, "effective_density_of_valence_states_at_300_K_per_cm3": 2.1e+20, "valence_top_at": "Γ", "distance_to_the_next_valence_band_eV": 0.01}, "ground_state": {"method": "r²SCAN+rVV10", "program": "dft", "energy_above_hull_meV_per_atom": 13, "magnetic_order": "none"}, "notes_on_the_results": {"notes": ["The remaining notes are on the crystal's structure and ground state.", "The crystal's relaxation moved far from the starting structure."]}, "run_times": {"this_property": ["r²SCAN+rVV10 single point with band energies, 6 runs (10 atoms, 36 k-points): from 6 s (bands at 52 k-points) to 14 s (bands at 320 k-points) on 16 vCPUs, summing to 58 s.", "BoltzTraP2, band interpolation and Boltzmann transport (10 atoms, 5 bands, 382 irreducible k-points): 13 s on 4 vCPUs (AMD EPYC).", "Together these used 16 vCPU-minutes."]}}